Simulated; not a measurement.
{"formula": "C17H15NO2S", "space_group": "P-1", "property": "refractive index and optical absorption", "method": {"name": "r²SCAN+rVV10 by independent particles, moved to HSE06's gap, without excitons, local fields, phonons or spin–orbit coupling", "program": "dft", "known_error": "In our tests on three crystals of molecules or rare-gas atoms the refractive index was 6 to 9% too high, partly because their relaxed cells are denser than the measured ones."}, "notes": ["Local fields, which are strong in a molecule or a molecular ion, would lower the index most along its bonds, and can halve the birefringence, though they hardly changed a carbonate's.", "The onsets rest on HSE06's gap, which is too narrow in such crystals, and leave out excitons, which lower a real edge and so take back much of that error, or reverse it. In our two tests, that gap lay 0.3 and 0.4 eV above the measured edge of absorption.", "Coordinates of k are in the reciprocal axes of the conventional cell.", "The remaining notes are on the crystal's structure and ground state.", "In a crystal of molecules, the gap in r²SCAN+rVV10 was typically 35 to 45% narrower than by G₀W₀ in our tests."], "values": {"refractive_index_at_long_wavelengths": 1.8, "electronic_permittivity": 3.24, "refractive_index_at_589_nm": 1.85, "refractive_index_at_589_nm_by_polarisation": {"at 14° from b": 1.71, "at 19° from c": 1.91, "at 18° from a": 1.93}, "birefringence_at_long_wavelengths": 0.201, "birefringence_at_589_nm": 0.228, "abbe_number": 21, "onset_of_direct_absorption_at_1_per_μm_eV": 3.78, "onset_above_band_gap_eV": 0.08, "onset_of_direct_absorption_at_10_per_μm_eV": 4.55, "direct_absorption_at_589_nm_per_μm": 0, "efficiency_of_an_ideal_solar_cell_0.5_μm_thick_by_direct_absorption_percent": 0.3}, "structure": {"cell": {"a": 7.572, "b": 9.371, "c": 10.631, "alpha": 77.4, "beta": 72.17, "gamma": 80.77}, "sites": [["C", "2i", -0.0006, 0.1615, 0.3881], ["C", "2i", 0.0461, 0.0882, 0.2801], ["C", "2i", 0.0679, 0.4631, 0.3093], ["C", "2i", 0.0897, 0.958, 0.7616], ["C", "2i", 0.1457, 0.2128, 0.4315], ["C", "2i", 0.1717, 0.3745, 0.3822], ["C", "2i", 0.1896, 0.8124, 0.5446], ["C", "2i", 0.2772, 0.9305, 0.693], ["C", "2i", 0.3071, 0.4291, 0.4316], ["C", "2i", 0.3266, 0.8574, 0.5839], ["C", "2i", 0.3263, 0.6424, 0.1493], ["C", "2i", 0.2991, 0.3476, 0.9953], ["C", "2i", 0.348, 0.4121, 0.8607], ["C", "2i", 0.3763, 0.7039, 0.0132], ["C", "2i", 0.3741, 0.0739, 0.8137], ["C", "2i", 0.4372, 0.2898, 0.0588], ["C", "2i", 0.4649, 0.5826, 0.2128], ["H", "2i", 0.043, 0.5814, 0.7101], ["H", "2i", 0.048, 0.0171, 0.8446], ["H", "2i", 0.1122, 0.1921, 0.5411], ["H", "2i", 0.1919, 0.0644, 0.2275], ["H", "2i", 0.1532, 0.3431, 0.0509], ["H", "2i", 0.2289, 0.7574, 0.4586], ["H", "2i", 0.2795, 0.1484, 0.3964], ["H", "2i", 0.2418, 0.4567, 0.8099], ["H", "2i", 0.2677, 0.7464, 0.9639], ["H", "2i", 0.2896, 0.1709, 0.7778], ["H", "2i", 0.2998, 0.0239, 0.9157], ["H", "2i", 0.4017, 0.2411, 0.1643], ["H", "2i", 0.4721, 0.8406, 0.5284], ["H", "2i", 0.5201, 0.5505, 0.3947], ["H", "2i", 0.5057, 0.1053, 0.815], ["O", "2i", 0.3127, 0.3824, 0.5493], ["O", "2i", 0.4206, 0.9724, 0.7238], ["N", "2i", 0.4257, 0.527, 0.3514], ["S", "2i", 0.0877, 0.65, 0.2408]], "relaxed_in": "r²SCAN+rVV10", "starting_structure": "a measured one from the Crystallography Open Database"}, "ground_state": {"method": "r²SCAN+rVV10", "program": "dft", "energy_above_hull_meV_per_atom": 208, "magnetic_order": "none"}, "notes_on_the_results": {"notes": ["Every transition is moved up by 0.86 eV, which makes the least direct gap 3.76 eV, as in HSE06. The band gap in HSE06 is 3.70 eV, and without phonons nothing is absorbed between the two.", "The transition across r²SCAN+rVV10's least direct gap, at the zone-boundary point k = (0.5, 0.5, 0), is forbidden or nearly so: its Kane energy 2|p|²/m is under 0.01 eV. The first transition at that point whose mean Kane energy is 1 eV or more lies 0.85 eV higher.", "Some polarisation reaches 1 per μm at 3.76 eV, and at 4.15 eV all of them do, a spread of 0.39 eV. The first polarisation lies at 16° from a and the last at 49° from b, 38° apart.", "Up to 11 eV, the mean ε₂, smoothed by 0.1 eV, has peaks of 4.2 at 5.3 eV, 3.9 at 6.0 eV and 2.7 at 6.6 eV.", "The remaining notes are on the crystal's structure and ground state.", "Its volume ends 7% smaller than in the measured structure from which it began. The calculation leaves out thermal and zero-point expansion."]}, "run_times": {"this_property": ["HSE06 single point with band energies (72 atoms, 18 k-points, bands at 6 k-points): 53 s on 32 vCPUs (Intel Xeon).", "r²SCAN+rVV10 single point with independent-particle optics (72 atoms, 32 k-points, 277 bands, k·p interpolation between the k-points): 2.0 min on 16 vCPUs (Intel Xeon).", "r²SCAN+rVV10 single point with independent-particle optics (72 atoms, 32 k-points, 1 k-point for the optics, 100 empty bands): 71 s on 16 vCPUs (Intel Xeon).", "Together these used 79 vCPU-minutes."]}}